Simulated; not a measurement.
{"formula": "SiNF", "space_group": "Pmn2_1", "property": "band gap under pressure", "method": {"name": "r²SCAN+rVV10, from cells of slightly less and more volume with the shape and atoms relaxed, at 0 K", "program": "dft", "known_error": "In our tests of r²SCAN on nine mostly stiff crystals without moments, the gap's dE/d ln V was on average 1.0 eV from the measured one and its dE/dP 7 meV per GPa, though a soft crystal's error per GPa can be many times that."}, "notes": ["Its molecules, chains or layers are only weakly bound to one another, so the modulus, and any slope per GPa, is rough.", "The remaining notes are on the crystal's structure and ground state.", "The gap in r²SCAN+rVV10 is typically 20 to 30% too narrow, by our tests."], "caution": "Some of these results are doubtful; see the notes after them.", "structure": {"cell": {"a": 2.892, "b": 4.823, "c": 4.829}, "sites": [["Si", "2a", 0, 0.1114, 0], ["N", "2a", 0, 0.984, 0.3332], ["F", "2a", 0, 0.4399, 0.0243]], "relaxed_in": "r²SCAN+rVV10", "starting_structure": "a calculated one from the Alexandria database"}, "values": {"gap_slope_with_pressure_meV_per_GPa": null, "gap_slope_with_log_volume_eV": null, "least_direct_gap_slope_with_log_volume_eV": -0.92, "hydrostatic_bulk_modulus_GPa": 47.8}, "ground_state": {"method": "r²SCAN+rVV10", "program": "dft", "energy_above_hull_meV_per_atom": 13, "band_gap_eV": 5.93, "magnetic_order": "none"}, "notes_on_the_results": {"notes": ["With 2% less and more volume (steps of 0.02 in ln V), and the shape and atoms relaxed, the pressure changes by +1.09 and −0.82 GPa, which is a bulk modulus of 47.8 GPa. Each 1% of volume changes a by 0.06%, b by 0.90% and c by 0.04%.", "The r²SCAN+rVV10 gap changes by +17 meV when squeezed and by −35 meV when stretched. Those make no single slope, as the bottom of the conduction bands moves to another k-point when squeezed. The squeezed side alone gives a dE/d ln V of −0.83 eV and the stretched side −1.75, and neither counts as a result.", "The least direct gap changes by +20 meV when squeezed and by −17 meV when stretched, so its dE/d ln V is −0.92 eV and its dE/dP is 19.3 meV per GPa.", "A slope of under 1 eV in the volume is within the method's error, so even its sign is unsure.", "The remaining notes are on the crystal's structure and ground state.", "The crystal lies 13 meV per atom above another structure of this formula, one from our own calculations in space group Pca2_1."]}, "run_times": {"this_property": ["r²SCAN+rVV10 relaxation in a fixed cell, 4 runs (6 atoms, 576 k-points): from 4 s (1 step) to 13 s (2 steps) on 16 vCPUs, summing to 34 s.", "r²SCAN+rVV10 relaxation in a fixed cell, 2 runs (6 atoms, 576 k-points, 4 steps): 13 to 19 s each on 4 vCPUs (Intel Xeon).", "r²SCAN+rVV10 single point with band energies, 3 runs (6 atoms, 128 k-points): from 7 s to 8 s (both of those: bands at 84 k-points) on 4 vCPUs (AMD EPYC), summing to 23 s.", "Together these used 13 vCPU-minutes."]}}